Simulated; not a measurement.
{"formula": "BaTi(BO3)2", "space_group": "R-3", "property": "quasiparticle band gap", "method": {"name": "G₀W₀ from r²SCAN with the DFT code's correction for the incomplete basis, without phonons or spin–orbit coupling, but for the values that name the coupling", "program": "The DFT code, with the basis correction from", "known_error": "In our tests on 28 compounds of Ti, V or Cr, G₀W₀ from r²SCAN with the basis correction and the self-energy's diagonal alone missed 9 measured band gaps by 0.3 eV on average (by 6% in the median) and by 0.9 at worst, and was too wide in 7 and too narrow in 2. It lay from 0.27 eV below to 2.61 eV above the 19 measured optical gaps, which excitons can lower, and differed from them by 32% in the median. Spin–orbit coupling was included in 24 of those tests."}, "notes": ["For the gap with spin–orbit coupling, each band edge is moved as the coupling moves it in r²SCAN.", "Excitons absorb light below this gap: by some tens of meV in a covalent semiconductor, by up to several tenths of an eV in an oxide, and by 1 to 4 eV where molecular ions or separate groups, such as NO₂⁻ or VO₄³⁻, hold them.", "Coordinates of k are in the reciprocal axes of the conventional cell."], "caution": "Some of these results are doubtful; see the notes after them.", "values": {"band_gap_eV": 4.78, "gap_type": "direct, or nearly so", "valence_top_at": "zone-boundary point k = (0, 0, 1.5)", "conduction_bottom_at": "zone-boundary point k = (0, 0, 1.5)", "least_direct_gap_eV": 4.78, "numerical_error_eV": 0.25, "quasiparticle_weight_at_valence_top": 0.75, "quasiparticle_weight_at_conduction_bottom": 0.73, "gap_between_the_same_states_in_r²SCAN_eV": 2.91, "gap_between_the_same_states_with_bare_exchange_eV": 16.3, "band_gap_with_spin_orbit_eV": 4.78, "least_direct_gap_with_spin_orbit_eV": 4.78}, "structure": {"cell": {"a": 5.039, "c": 16.418}, "sites": [["Ba", "3a", 0, 0, 0], ["Ti", "3b", 0, 0, 0.5], ["B", "6c", 0, 0, 0.2339], ["O", "18f", 0.0239, 0.4671, 0.9035]], "relaxed_in": "r²SCAN", "starting_structure": "a measured one from the Crystallography Open Database"}, "ground_state": {"method": "r²SCAN", "program": "dft", "energy_above_hull_meV_per_atom": 0, "band_gap_eV": 2.91, "magnetic_order": "none"}, "notes_on_the_results": {"notes": ["Other k-points, in another valley or along a flat band, lie so near an edge in energy that whether the gap is direct is too close to tell. Taken at face value, the valence band is 0.03 eV lower at a point near k = (0, 0, 0.75) than at the zone-boundary point k = (0, 0, 1.5), and the conduction band is about as high at Γ as at the zone-boundary point k = (0, 0, 1.5).", "In r²SCAN the conduction-band bottom is at Γ, where G₀W₀'s band is too near its own bottom to tell which is lower.", "On 64 k-points, with the screening and the empty bands cut off at 100 eV, G₀W₀'s gap is an unconverged 4.82 eV between the final edge states. Extrapolating the mesh, from 32 and 64 points, changes that by 0.00 eV. The DFT code's own correction for the incomplete basis, taken from two further runs on that finer mesh, one without it and one with it and with the program's own choice of bands and screening cutoff, changes it by −0.05 eV. The numerical error is about ±0.25 eV, mostly from the basis. The basis's share of that error isn't measured for this crystal, but is taken as 40% of the correction, and at least 0.25 eV.", "The compact d levels of Ti converge very slowly with the basis in GW, so where they form a band edge, the gap rests on the DFT code's correction for that basis, and may be off by a few tenths of an eV. Its accuracy isn't established for Ti, where the error may be larger.", "Spin–orbit coupling changes r²SCAN's gap by under 0.02 eV.", "As is usual, this G₀W₀ takes only the self-energy's diagonal, and linearises the quasiparticle equation. The weights Z are from the runs without the basis correction.", "The DFT code gives the quasiparticle levels and their correction for the basis, and our own scripts extrapolate them in k-points and interpolate them onto a denser mesh of k-points."]}, "run_times": {"this_property": ["G₀W₀@r²SCAN quasiparticle energies with their ground state, 2 runs (10 atoms, 305 bands, 100 eV screening cutoff): 12 s (32 k-points) and 23 s (4×4×4 k-mesh) on 4 vCPUs (AMD EPYC).", "r²SCAN single point with band energies (10 atoms, 81 k-points, bands at 8 k-points): 6 s on 4 vCPUs (AMD EPYC).", "G₀W₀@r²SCAN quasiparticle energies without the basis correction, with their ground state (10 atoms, 4×4×4 k-mesh, 305 bands, 100 eV screening cutoff): 27 s on 4 vCPUs (Intel Xeon).", "G₀W₀@r²SCAN quasiparticle energies with the basis correction, with their ground state (10 atoms, 4×4×4 k-mesh, 207 bands, 101 eV screening cutoff): 28 s on 4 vCPUs (Intel Xeon).", "r²SCAN+SOC single point with band energies (10 atoms, 81 k-points, with a search for the band edges over many further k-points): 11 s on 16 vCPUs (AMD EPYC).", "Together these used 9.3 vCPU-minutes."]}}